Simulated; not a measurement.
{"formula": "CsAlH5As3O12", "space_group": "Cc", "property": "refractive index and optical absorption", "method": {"name": "r²SCAN by independent particles, moved to HSE06's gap, without excitons, local fields, phonons or spin–orbit coupling", "program": "dft", "known_error": "In our tests on 54 crystals with direct gaps over 1.2 eV, it missed the refractive index measured below the gap by 3% on average, while Abbe numbers were about a quarter too high, and absorption near the edge was often only half the measured."}, "notes": ["The remaining notes are on the crystal's structure and ground state.", "The gap in r²SCAN is typically 20 to 30% too narrow, by our tests."], "structure": {"cell": {"a": 4.633, "b": 14.842, "c": 15.076, "beta": 93.42}, "sites": [["Cs", "4a", -0.006, 0.019, -0.007], ["Al", "4a", 0.0327, 0.1392, 0.2525], ["H", "4a", 0.1899, 0.3546, 0.2969], ["H", "4a", 0.2024, 0.337, 0.0961], ["H", "4a", 0.1877, 0.0962, 0.6685], ["H", "4a", 0.3137, 0.2162, 0.5022], ["H", "4a", 0.3775, 0.1961, 0.949], ["As", "4a", 0.0119, 0.2806, 0.6315], ["As", "4a", 0.0259, 0.4932, 0.2434], ["As", "4a", 0.0648, 0.2938, 0.8801], ["O", "4a", 0.1199, 0.2961, 0.5285], ["O", "4a", 0.1748, 0.4167, 0.3188], ["O", "4a", 0.2137, 0.1899, 0.902], ["O", "4a", 0.2479, 0.1457, 0.1499], ["O", "4a", 0.2777, 0.2284, 0.3111], ["O", "4a", 0.2809, 0.0471, 0.3004], ["O", "4a", 0.2854, 0.2691, 0.7082], ["O", "4a", 0.2875, 0.4508, 0.6957], ["O", "4a", 0.3157, 0.3692, 0.8559], ["O", "4a", 0.375, 0.3298, 0.1358], ["O", "4a", 0.3651, 0.0648, 0.6543], ["O", "4a", 0.4518, 0.168, 0.4811]], "relaxed_in": "r²SCAN", "starting_structure": "a measured one from the Crystallography Open Database"}, "values": {"refractive_index_at_long_wavelengths": 1.64, "electronic_permittivity": 2.7, "refractive_index_at_589_nm": 1.66, "refractive_index_at_589_nm_by_polarisation": {"along b": 1.65, "at 42° from c": 1.66, "at 45° from a": 1.67}, "birefringence_at_long_wavelengths": 0.015, "birefringence_at_589_nm": 0.015, "abbe_number": 62, "onset_of_direct_absorption_at_1_per_μm_eV": 6.12, "onset_above_band_gap_eV": 0.36, "onset_of_direct_absorption_at_10_per_μm_eV": 6.84, "direct_absorption_at_589_nm_per_μm": 0, "efficiency_of_an_ideal_solar_cell_0.5_μm_thick_by_direct_absorption_percent": 0.0}, "ground_state": {"method": "r²SCAN", "program": "dft", "energy_above_hull_meV_per_atom": 0, "magnetic_order": "none"}, "notes_on_the_results": {"notes": ["Every transition is moved up by 1.24 eV, which makes the least direct gap 5.76 eV, as in HSE06. That is also its band gap.", "The transition across r²SCAN's least direct gap, at Γ, is weak: its Kane energy 2|p|²/m is 0.47 eV, as a mean over polarisations. That is summed over the 2 transitions within about 0.03 eV of the lowest. The first transition at that point whose mean Kane energy is 1 eV or more lies 0.78 eV higher.", "Direct absorption that is under 1 per μm, but can still matter in a thick piece, begins at the least direct gap of 5.76 eV.", "Some polarisation reaches 1 per μm at 5.83 eV, and at 6.26 eV all of them do, a spread of 0.43 eV. The first polarisation lies at 18° from a and the last nearly perpendicular to the ab plane, 77° apart.", "Up to 13 eV, the mean ε₂, smoothed by 0.1 eV, has a peak of 3.3 at 11.5 eV.", "The onsets share the error of HSE06's gap. In our tests on crystals other than halides to which it gave 4 to 6 eV, HSE06 missed 14 measured band gaps by 0.4 eV on average, nearly always too narrow, and 28 edges of absorption by as much, either way."]}, "run_times": {"this_property": ["HSE06 single point with band energies (44 atoms, 12 k-points, bands at 4 k-points): 50 s on 16 vCPUs (AMD EPYC).", "r²SCAN single point with independent-particle optics (44 atoms, 45 k-points, 252 bands, k·p interpolation between the k-points): 59 s on 16 vCPUs (AMD EPYC).", "r²SCAN single point with independent-particle optics (44 atoms, 45 k-points, 1 k-point for the optics, 77 empty bands): 41 s on 16 vCPUs (AMD EPYC).", "Together these used 40 vCPU-minutes."]}}